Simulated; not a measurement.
{"formula": "Ca3Mg2In9", "space_group": "Immm", "property": "relaxed structure and formation energy", "method": {"name": "r²SCAN", "program": "dft", "known_error": "On alloys and other crystals with few anions or none in our tests, it missed measured formation enthalpies by 0.05 eV per atom and volumes by 1.5% on average. Its competing phases and elements may have used any of our builds. Put on one zero, their energies agreed within 0.13 meV per atom in nine of ten, but about one magnetic run in fifty ended in another state."}, "notes": ["A learned potential took the relaxation's first steps, and DFT finished it. No distortion of lower symmetry was looked for, except any that an order of spins or orbitals brings, so the crystal may be unstable against one.", "The hull is built from a list of measured and predicted phases of these elements, in the same method. Most of those were relaxed by a learned potential and then loosely by DFT, which in a few left the potential's cell as it was.", "The states at the Fermi level are averaged over about 0.1 eV.", "A label such as Ca1 counts that element's sites, in the structure's order.", "The formation energy is relative to fcc Ca, hcp Mg and tetragonal In.", "Our list of phases has no other structure of this formula, so none was compared."], "values": {"formation_energy_eV_per_atom": -0.387, "energy_above_hull_meV_per_atom": 36, "cohesive_energy_eV_per_atom": 2.62, "band_gap_eV": 0.0, "states_at_fermi_level_per_eV_per_atom": 0.4, "unenhanced_sommerfeld_coefficient_mJ_per_K2_per_mol_of_atoms": 0.93, "density_g_per_cm3": 5.47, "volume_Å3_per_atom": 26.05, "magnetic_order": "none", "dimensions_of_bonding": 3, "is_polar": false, "nearest_neighbours_Å": {"In–In": 2.86, "Mg–In": 2.95, "Ca–In": 3.39}, "neighbours": {"Ca1": "12 In (8 at 3.46 and 4 at 3.80 Å)", "Ca2": "12 In at 3.39 to 3.80 Å and 2 Mg at 3.50 Å", "Mg": "8 In (2 at 2.95, 2 at 3.07 and 4 at 3.16 Å) and 2 Ca at 3.50 Å", "In1": "4 Mg at 3.07 Å, 4 In at 3.11 Å and 4 Ca at 3.73 Å [cuboctahedron]", "In2": "4 In (2 at 2.93, 1 at 3.01 and 1 at 3.11 Å), 2 Mg at 3.16 Å and 4 Ca (2 at 3.39 and 2 at 3.80 Å)", "In3": "4 In (1 at 2.86, 2 at 2.93 and 1 at 3.01 Å), 1 Mg at 2.95 Å and 4 Ca (2 at 3.45 and 2 at 3.46 Å)"}, "shortest_distances_of_other_pairs_Å": {"Mg–Mg": 3.94}, "lowest_mixture_of_other_formulas": [{"formula": "CaIn2", "space_group": "P6_3/mmc", "share_of_atoms": 0.643, "formation_energy_eV_per_atom": -0.594, "structure_is_from": "the Materials Project"}, {"formula": "Mg3In4", "space_group": "Cmmm", "share_of_atoms": 0.286, "formation_energy_eV_per_atom": -0.123, "structure_is_by_analogy": true}, {"formula": "Mg2In5", "space_group": "P4/mbm", "share_of_atoms": 0.071, "formation_energy_eV_per_atom": -0.096, "structure_is_by_analogy": true}], "energy_above_that_mixture_meV_per_atom": 36}, "structure": {"cell": {"a": 4.702, "b": 10.96, "c": 14.155}, "sites": [["Ca", "2a", 0, 0, 0], ["Ca", "4i", 0, 0, 0.2953], ["Mg", "4h", 0, 0.1798, 0.5], ["In", "2d", 0.5, 0, 0.5], ["In", "8l", 0, 0.2897, 0.1478], ["In", "8l", 0, 0.3693, 0.3516]], "relaxed_in": "r²SCAN", "before_relaxation": {"source": "a calculated one from the Alexandria database", "space_group": "Immm", "cell": {"a": 4.736, "b": 11.254, "c": 13.989}, "sites": [["Ca", "2a", 0, 0, 0], ["Ca", "4i", 0, 0, 0.2931], ["Mg", "4h", 0, 0.1739, 0.5], ["In", "2d", 0.5, 0, 0.5], ["In", "8l", 0, 0.2893, 0.1486], ["In", "8l", 0, 0.3699, 0.3558]]}}, "notes_on_the_results": {"notes": ["No moments survive from a start with parallel spins."]}, "run_times": {"relaxation_and_ground_state": ["The learned potential PET-MAD, first guess at the structure, which DFT may not use (14 atoms): 14 s on 4 vCPUs (AMD EPYC).", "r²SCAN single point, 2 runs (14 atoms): 20 s (96 k-points, light settings) and 48 s (45 k-points, spin-polarised) on 4 vCPUs (Intel Xeon).", "r²SCAN single point, 2 runs (14 atoms): 10 s (96 k-points, spin-polarised, light settings) and 16 s (288 k-points) on 16 vCPUs (Intel Xeon).", "r²SCAN relaxation, 2 runs (14 atoms): 16 s (135 k-points, 5 steps) and 23 s (288 k-points, 4 steps) on 16 vCPUs (Intel Xeon).", "r²SCAN single point with band energies (14 atoms, 135 k-points, bands at 118 k-points): 26 s on 16 vCPUs (Intel Xeon).", "Together these used 30 vCPU-minutes."]}}